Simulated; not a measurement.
{"formula": "Cu2BeSiS4", "space_group": "I-42m", "property": "point defect", "of": {"defect": "N on S's site"}, "method": {"name": "r²SCAN supercell at one k-point, searched from several starting structures in PBEsol, corrected for its size, and set against HSE06's band edges", "program": "VASP 6.6.1, with our DFT code for the band edges and the permittivity, and pydefect 0.10.1 for the correction", "known_error": "Twenty-four acceptors' levels were 0.26 eV from measured ones on average, and mostly too deep; formation energies were 0.5 eV off for Schottky and Frenkel pairs, nearly all in halides, and a like calculation of neutral oxygen vacancies was 0.8 eV off."}, "notes": ["Charges from +1 to −1 were calculated, in a supercell of 48 atoms whose images lie 9.5 Å apart. There, at one mean-value k-point, away from Γ, VASP relaxed ten defect structures with PBEsol, and then, with r²SCAN, the best at each charge that the defect held. A relaxation stops, often at its first step in the second functional, once it is predicted to gain under 4 meV more in the first or 8 meV in the second, and that gain is counted. One that runs out of steps may have up to 50 meV left. The size correction (after Kumagai and Oba) uses a static permittivity of 8.3 to 8.8 by axis.", "N₂ is taken as no richer than at 1000 K and 1 bar, and all else is at 0 K.", "The remaining notes are on the crystal's structure and ground state.", "r²SCAN puts Cu's and Ag's filled d levels too high, so such a compound's gap is typically 0.6 to 1.1 eV too narrow, and can close."], "caution": "Some of these results are doubtful; see the notes after them.", "structure": {"cell": {"a": 5.005, "c": 10.596}, "sites": [["Cu", "4d", 0, 0.5, 0.25], ["Be", "2a", 0, 0, 0], ["Si", "2b", 0, 0, 0.5], ["S", "8i", 0.2493, 0.2493, 0.1158]], "relaxed_in": "r²SCAN", "starting_structure": "a calculated one, made by putting other elements into a structure from the Materials Project or the Crystallography Open Database and relaxing it with the learned potential PET-OMat"}, "values": {"host_band_gap_eV": 2.71, "stable_charges": [0, -1], "transition_levels": [{"charges": "0/-1", "above_valence_band_eV": 0.86, "below_conduction_band_eV": 1.85}], "formation_energy_with_fermi_level_at_valence_band_top_eV": {"0": 2.1, "-1": 2.97}, "formation_energy_with_fermi_level_in_mid_gap_eV": 1.61, "growth_for_these_energies": {"favours_the_defect": "most", "chemical_potentials_from_elements_at_0_K_eV": {"N": -2.03, "S": -1.0}, "in_equilibrium_with": ["the phases into which the crystal would decompose, in its place", "solid Cu₄Si from our own calculations", "solid SiS₂ from the Materials Project", "solid Cu₅Si₂S₇ (structure by analogy)", "solid Si₃N₄ from the Materials Project"]}, "unpaired_electrons": {"0": 1, "-1": 0}}, "ground_state": {"method": "r²SCAN", "program": "our DFT code", "energy_above_hull_meV_per_atom": 35, "magnetic_order": "none"}, "notes_on_the_results": {"notes": ["Aligned by the mean electrostatic potential, HSE06's valence-band top lies 0.72 eV below r²SCAN's, and its conduction-band bottom 0.11 eV above r²SCAN's, whose gap is 1.88 eV with the supercell's settings. Unless it is said below, a deep level stays put while those edges move, so its depth changes by that edge's shift.", "At a charge of −1, it has 1 Be at 1.65 Å, 1 Si at 1.69 Å and 2 Cu at 2.01 Å, where S had 1 Be at 2.15 Å, 1 Si at 2.16 Å and 2 Cu at 2.27 Å, and lies 0.3 Å off the site. At a charge of 0, with one unpaired electron and 57% of the atoms' spin on two Cu and one N, it has 1 Be at 1.69 Å, 1 Si at 1.72 Å and 2 Cu at 1.97 Å, where S had 1 Be at 2.15 Å, 1 Si at 2.16 Å and 2 Cu at 2.27 Å, and lies 0.3 Å off the site.", "These energies put the crystal 20 meV per atom above its competing phases of other formulas, which is within the functional's error, so it is taken as level with them, which narrows the chemical potentials' range or fixes them.", "The following capture's numbers are only for information, and aren't settled, since its level may in truth be shallow. At a charge of 0 the defect can capture an electron from the conduction-band bottom, which frees 1.85 eV. The atoms then move, by 1.4 amu^½ Å in mass-weighted distance, and give 0.17 eV to phonons, so the emission peaks at 1.68 eV. Of that relaxation, 0.07 eV is the correction for the cell's size, mostly for the ions' polarisation beyond it. The motion and its forces are only those within the cell. By the forces that set off that motion, the phonons' mean energy is 64 meV, and so the Huang–Rhys factor is 2.6. That makes the band 0.24 eV wide at half its height in the cold, and 0.27 eV at 300 K. The two states' parabolas cross 4.2 eV up, which is the classical barrier to capture without light. Any error in HSE06's gap passes into these energies.", "With the Fermi level at the valence-band top, the formation energy is 4.47 eV at a charge of +1. By these runs that charge is never stable, and in a larger cell the defect may not keep it.", "The depth of the level (0/−1) is nearly all the valence-band top's move to HSE06's and the size correction, so it may in truth be shallow. Only the nearest neighbours are listed, so longer bonds may be left out. HSE06 often makes so wide a gap too narrow, by a few tenths of an eV or, in the widest, by over 2 eV, so levels may lie further from one edge or both than is given, and one just inside the true gap may be missed. The edges' error also passes into the formation energies of charged states, and of those with a shallow or localised carrier.", "The remaining notes are on the crystal's structure and ground state.", "The crystal lies 35 meV per atom above another structure of this formula, one from our own calculations in space group I-4."]}, "run_times": {"this_property": ["Our DFT code, r²SCAN single point (8 atoms, 75 k-points): 7 s on 4 vCPUs (AMD EPYC).", "Our DFT code, HSE06 single point with band energies (8 atoms, 75 k-points, bands at 4 k-points): 46 s on 16 vCPUs (AMD EPYC).", "Our DFT code, r²SCAN single point with band energies (8 atoms, 147 k-points, bands at 4 k-points): 11 s on 4 vCPUs (AMD EPYC).", "Our DFT code, r²SCAN DFPT Γ-point phonons, permittivity and Born charges with their ground state (8 atoms, 128 k-points, further k-points of its own for the field's response): 20 s on 16 vCPUs (AMD EPYC).", "pydefect, finite-size charge corrections, 16 runs: 2 to 3 s each on 4 vCPUs, summing to 36 s.", "Its runs, timed or not, include those on the perfect crystal, and any on an element, but not those behind its hull of competing phases."]}}